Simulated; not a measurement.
{"formula": "BaNb4O6", "space_group": "P4/mmm", "property": "vacancy", "of": {"defect": "O vacancy", "site": ["O", "1c", 0.5, 0.5, 0], "charge": 0}, "method": {"name": "r²SCAN supercell, relaxed in a fixed cell", "program": "dft", "known_error": "In 25 pure metals the vacancy's energy was 0.3 eV from the measured one on average and up to 1.1 eV off, and O's in twelve oxides 0.8 eV and up to 1.9; no alloy or metallic compound was checked, and of magnetic compounds only two oxides, whose O vacancies were 0.3 and 0.9 eV too high."}, "notes": ["It is in a supercell of 66 atoms that repeats every 9.4 Å.", "In the compound the chemical potential of O is at most its element's, and wherever it is lower, the vacancy costs less by as much.", "An element's sites are numbered in the order in which the structure lists them."], "structure": {"cell": {"a": 4.192, "c": 8.215}, "sites": [["Ba", "1a", 0, 0, 0], ["Nb", "2e", 0, 0.5, 0.5], ["Nb", "2h", 0.5, 0.5, 0.2536], ["O", "1b", 0, 0, 0.5], ["O", "1c", 0.5, 0.5, 0], ["O", "4i", 0, 0.5, 0.243]], "relaxed_in": "r²SCAN", "starting_structure": "a calculated one from the Materials Project"}, "values": {"formation_energy_with_its_atom_put_in_its_element_eV": 5.66, "the_same_with_no_atom_moved_eV": 5.72, "element_as": "O₂ molecules", "change_of_net_moment_muB": 0.0}, "ground_state": {"method": "r²SCAN", "program": "dft", "energy_above_hull_meV_per_atom": 0, "magnetic_order": "none"}, "notes_on_the_results": {"notes": ["Of the sites that DFT relaxed, the cheapest is O2.", "Relaxing moves the nearest atoms: 2 Nb by 0.01 Å inwards on average.", "A learned potential (PET-OMat) gave DFT its first guesses, and found no other low minimum by pushing the atoms around this vacancy. Also relaxed: O3, 0.94 eV higher (its largest move is O's 0.07 Å); O1, 1.06 eV higher (its largest move is O's 0.02 Å)."]}, "run_times": {"this_property": ["The learned potential PET-OMat, relaxations of a supercell with a vacancy (65 atoms, 3 defect positions): 34 s on 16 vCPUs (AMD EPYC).", "r²SCAN relaxation in a fixed cell, 4 runs (3×3×3 k-mesh): from 2.7 min (65 atoms, 5 steps) to 4.0 min (66 atoms, 4 steps) on 16 vCPUs, summing to 14 min.", "r²SCAN single point, 11 runs: from 19 s (65 atoms, 3×3×3 k-mesh) to 6.5 min (65 atoms, 3×3×3 k-mesh, spin-polarised) on 16 vCPUs, summing to 32 min.", "r²SCAN single point (11 atoms, 162 k-points): 6 s on 4 vCPUs (AMD EPYC).", "Together these used 12 vCPU-hours.", "Its runs, timed or not, include those on the perfect crystal, but not any shared ones behind its element's energy."]}}